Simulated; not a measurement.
{"formula": "C7H14BrNO", "space_group": "P-1", "property": "refractive index and optical absorption", "method": {"name": "r²SCAN+rVV10 by independent particles, moved to HSE06's gap, without excitons, local fields, phonons or spin–orbit coupling", "program": "dft", "known_error": "In our tests on three crystals of molecules or rare-gas atoms the refractive index was 6 to 9% too high, partly because their relaxed cells are denser than the measured ones."}, "notes": ["Local fields, which are strong in a molecule or a molecular ion, would lower the index most along its bonds, and can halve the birefringence, though they hardly changed a carbonate's.", "The onsets rest on HSE06's gap, which is too narrow in such crystals, and leave out excitons, which lower a real edge and so take back much of that error, or reverse it. In our two tests, that gap lay 0.3 and 0.4 eV above the measured edge of absorption.", "Coordinates of k are in the reciprocal axes of the conventional cell.", "The remaining notes are on the crystal's structure and ground state.", "In a crystal of molecules, the gap in r²SCAN+rVV10 was typically 35 to 45% narrower than by G₀W₀ in our tests."], "caution": "Some of these results are doubtful; see the notes after them.", "structure": {"cell": {"a": 7.273, "b": 7.72, "c": 8.375, "alpha": 67.62, "beta": 84.84, "gamma": 88.44}, "sites": [["C", "2i", 0.1623, 0.2636, 0.4588], ["C", "2i", 0.1889, 0.1025, 0.2504], ["C", "2i", 0.2161, 0.1303, 0.9433], ["C", "2i", 0.2209, 0.4487, 0.1494], ["C", "2i", 0.2344, 0.4285, 0.4914], ["C", "2i", 0.2912, 0.6042, 0.1962], ["C", "2i", 0.2927, 0.0985, 0.09], ["H", "2i", 0.0135, 0.2725, 0.4479], ["H", "2i", 0.0406, 0.1193, 0.2378], ["H", "2i", 0.0706, 0.1635, 0.9316], ["H", "2i", 0.0721, 0.4595, 0.1369], ["H", "2i", 0.1642, 0.4341, 0.6098], ["H", "2i", 0.1961, 0.1304, 0.5597], ["H", "2i", 0.2151, 0.9764, 0.3633], ["H", "2i", 0.2632, 0.7386, 0.095], ["H", "2i", 0.2953, 0.1202, 0.8311], ["H", "2i", 0.2924, 0.4508, 0.0288], ["H", "2i", 0.3833, 0.4125, 0.5066], ["H", "2i", 0.3958, 0.25, 0.3005], ["H", "2i", 0.4412, 0.591, 0.2057], ["H", "2i", 0.4392, 0.0678, 0.0985], ["O", "2i", 0.201, 0.6017, 0.3548], ["N", "2i", 0.2521, 0.2644, 0.2906], ["Br", "2i", 0.3077, 0.7666, 0.7107]], "relaxed_in": "r²SCAN+rVV10", "starting_structure": "a measured one from the Crystallography Open Database"}, "values": {"refractive_index_at_long_wavelengths": 1.64, "electronic_permittivity": 2.69, "refractive_index_at_589_nm": 1.66, "refractive_index_at_589_nm_by_polarisation": {"at 24° from b": 1.62, "at 36° from a": 1.65, "at 29° from c": 1.72}, "birefringence_at_long_wavelengths": 0.092, "birefringence_at_589_nm": 0.102, "abbe_number": 44, "onset_of_direct_absorption_at_1_per_μm_eV": 5.26, "onset_above_band_gap_eV": 0.07, "onset_of_direct_absorption_at_10_per_μm_eV": 5.42, "direct_absorption_at_589_nm_per_μm": 0, "efficiency_of_an_ideal_solar_cell_0.5_μm_thick_by_direct_absorption_percent": 0.0}, "ground_state": {"method": "r²SCAN+rVV10", "program": "dft", "energy_above_hull_meV_per_atom": 183, "magnetic_order": "none"}, "notes_on_the_results": {"notes": ["Every transition is moved up by 0.97 eV, which makes the least direct gap 5.26 eV, as in HSE06. The band gap in HSE06 is 5.20 eV, and without phonons nothing is absorbed between the two.", "The transition across r²SCAN+rVV10's least direct gap, at a point near k = (0.48, 0.54, 0.44), is weak: its Kane energy 2|p|²/m is 0.04 eV, as a mean over polarisations. That is summed over the 2 transitions within about 0.03 eV of the lowest. The first transition at that point whose mean Kane energy is 1 eV or more lies 1.33 eV higher.", "The polarisations' onsets lie close together: their spread, from where one reaches 1 per μm to where all do, is 0.03 eV.", "Up to 12 eV, the mean ε₂, smoothed by 0.1 eV, has peaks of 0.78 at 5.5 eV, 1.9 at 6.6 eV, 2.4 at 7.0 eV and 2.1 at 8.8 eV.", "Spin–orbit coupling, which is left out, narrows the least direct gap by 0.10 eV, and may move the onsets by as much.", "The remaining notes are on the crystal's structure and ground state.", "Its volume ends 8% smaller than in the measured structure from which it began. The calculation leaves out thermal and zero-point expansion."]}, "run_times": {"this_property": ["HSE06 single point with band energies (48 atoms, 18 k-points, bands at 9 k-points): 30 s on 16 vCPUs (AMD EPYC).", "r²SCAN+rVV10 single point with independent-particle optics (48 atoms, 48 k-points, 170 bands, k·p interpolation between the k-points): 31 s on 16 vCPUs (AMD EPYC).", "r²SCAN+rVV10 single point with independent-particle optics (48 atoms, 48 k-points, 1 k-point for the optics, 71 empty bands): 24 s on 16 vCPUs (AMD EPYC).", "Together these used 23 vCPU-minutes."]}}